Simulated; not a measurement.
{"subject": "A step of wet etching: the Si–Si bond of SiH–Si at a corner of a ten-atom cage cut from silicon and capped with H, as on a (111) face, attacked in water by H₂O₂ with HF, as an oxidant, with 3 further water molecules", "context": "The cluster is a free molecule that stands for one site of silicon, with no lattice to hold it. The etchant is met in mixtures of HF and H₂O₂. Clusters and etchants are crossed systematically, so this needn't be a workable etch, and one step's rate isn't a film's etch rate.", "cluster_smiles": "[SiH2]1[SiH]2[SiH2][SiH]3[SiH2][SiH]1[SiH2][SiH:1]([SiH2]2)[SiH2:2]3", "etchant_smiles": "[OH:3][OH:4].F", "numbered_atoms": "1 is the centre, 2 leaves it, and 3 or an atom like it attacks, and parts from 4. Protons on N, O, S and halogens are free to move, so the names are of the starting forms.", "total_charge": 0, "method": {"search": "A learned potential (OrbMol-v2), with a correction for the solvent that we fitted to DFT, searched at random for the complexes, intermediates and saddles, with protons passing directly or by way of the other molecules. It kept only paths on which the named etchant breaks the named bond, though a water may bind the centre too, and which leave the cluster's other bonds whole. So an attack by another of the molecules, on another bond or on a capping group may be faster. Most of that search ran on a quicker network that we taught to copy the potential, which then refined the lowest. All structures are closed shells, so no path by way of radicals, or of the solid's own electrons and holes, was searched.", "structures_and_vibrations": "B3LYP-D4 in PySCF, in a C-PCM continuum of water with SMD's radii (but at least 2 Å for metals), then converged the lowest candidates, followed each saddle downhill to both its ends by relaxations in short steps, and gave the vibrations, by differences of its forces. Its basis is def2-SVP on H to F, and def2-TZVP on heavier atoms without the main groups' f functions, with diffuse functions on N, chalcogens and halogens. Every structure, vibration and energy here is from DFT or beyond. ", "energies": "Final energies are single points by PySCF, in the def2-TZVPD basis with density fitting, in SMD's continuum of water at 25 °C, with SMD18's radii for Br and I and at least 2 Å for each metal. Elements past Kr have def2's scalar-relativistic core potentials, and there is no other relativity, no spin–orbit coupling and no counterpoise correction. The second continuum is C-PCM, with 1.2 times the van der Waals radii (1.32 Å for H, and at least 2.4 Å for metals) and no surface tensions. The values in a vacuum are on the same structures. There most ions with two or more negative charges don't bind their last electrons, which only the basis holds in. CCSD(T) is a composite estimate of its basis limit in a vacuum, with ωB97M-V's solvation energy added: Hartree–Fock in quadruple zeta, MP2's correlation extrapolated from triple and quadruple zeta (both by PySCF), and Psi4's DLPNO-CCSD(T) less its local MP2 in triple zeta, with its normal cut-offs, but for a tight one on pairs and looser ones on triples. The bases are jun-cc-pV(n+d)Z for H, B to F and Al to Cl, cc-pwCVnZ for the d block, and aug-cc-pwCVnZ less its highest diffuse shell for the heavier p block, with core potentials from Cu on. The d block's outer cores and the heavier p block's d shells are correlated, and other cores are frozen. On 14 small reactions of ours, the local approximation was 0.014 eV (0.6% of their mean size) from canonical CCSD(T) on average, and at most 0.04 eV (3%), and bound every complex a little too weakly.", "charges_and_bond_orders": "Charges, Wiberg's bond orders (both in intrinsic atomic orbitals) and frontier levels are ωB97M-V's in SMD. Atoms are numbered by their lines in that point's own structure, and angles are in degrees.", "free_energies": "A free energy adds to each method's energy the zero-point and thermal terms of a rigid rotor and harmonic oscillator, with Grimme's free-rotor entropy for soft modes, at 1 mol/L. Each state is the lowest arrangement that was found for it, with no symmetry number or entropy of conformers, so values are for one bond. Changes of conformer and of hydrogen bonds, the moves of protons away from an intermediate's centre or within the reactants' and products' complexes, and a metal's uptake of water are all taken to be fast.", "barriers_and_rates": "The barrier is the largest rise in free energy along the path, from the separate reactants, their complex, or any intermediate that is reached before that rise's top. B3LYP-D4, with estimated thermal terms, judges which minima off the path are so reached. But where such a minimum seemed deep enough to raise the barrier, and its way in lay within about 30 kJ/mol of that top, ωB97M-V at 25 °C settles it for all methods. Every method's barrier is along the path that is lowest by ωB97M-V, which needn't be its own lowest. Rates are Eyring's, with no tunnelling or recrossing. The continuum is that of pure water at 25 °C at every temperature, which is a rough stand-in for a hot or concentrated bath, and its own entropy is counted in the energy. Bringing molecules together costs a gas's entropy here, so a barrier from the separate reactants probably grows too fast with temperature, by roughly 15 kJ/mol in 100 K, and these rates give no reliable activation energy."}, "known_errors": "These calculations missed their check against measurements, in every method. On 31 measured rates of molecules in water, ωB97M-V's barriers are 13 kJ/mol (17%) off on average, which is over a hundredfold in rate. It orders 49 of 53 clearly different pairs of molecules' rates rightly, but its differences are about as far off as the measured ones are large. Against 19 etch rates of Si, Ge and their compounds, each taken as one site's barrier, it's 27 kJ/mol (30%) off, and orders only 16 of 21 clear pairs rightly, so it doesn't predict selectivities. Its 22 activation energies are 30 kJ/mol (51%) too low on average. No molecule tested an oxidation, fluoride's attack on Si, or any bond of Si or Ge but Si–O, and nothing tested HfO₂, ZrO₂, a low-k film or any III–V compound but AlN. For Si–Si and Si–H bonds, ωB97M-V's barriers are 4 kJ/mol (5%) off on average against five etch rates of silicon, in baths with no oxidant. In our oxidations by peroxides, ωB97M-V is on average 14 kJ/mol (about 12% of the barrier) above CCSD(T) at 100 highest saddles whose O–O is over 1.7 Å, by up to 49, but on average level with it at 292 shorter ones. So a barrier with a long O–O is probably too high, and its choice between two mechanisms with unlike O–O lengths is unreliable. The products' complex is the lowest oxidised form that was found, which may lie further steps beyond the last saddle. In our own tests, three new searches in place of the one, with an earlier and less thorough way of following them up, moved 102 barriers by 4 kJ/mol (6%) on average, 13 of them by over 10, and by at most 26. Converging and vibrating the structures again in a triple-zeta basis on every atom moved 21 smaller cases' barriers by 1.2 kJ/mol (1.4%) on average, and by at most 4. The forces leave out the grid's response. Adding it, on a finer grid, moved 34 structures' free energies by 0.3 kJ/mol on average (0.4% of a typical barrier), and by at most 3.", "separate_reactants": {"about": "The zero of every level is the cluster alone at 1 mol/L, and the etchant together with its waters at 1 mol/L, each in the continuum. That leaves out the coming together of HF and H₂O₂ from a dilute bath, whose free energy is +10 kJ/mol by ωB97M-V at 1 mol/L, from three waters round each.", "cluster": {"centre": "Si8", "centre's_charge": 0.03, "centre's_neighbours": [{"atoms": "Si8–Si10", "group": "SiH₂(Si), which leaves", "length_ang": 2.347, "bond_order": 0.99, "charge": 0.24}, {"atoms": "Si8–Si7", "group": "SiH₂(Si)", "length_ang": 2.347, "bond_order": 0.99, "charge": 0.24, "angle_from_the_leaving_atom": 109}, {"atoms": "Si8–Si9", "group": "SiH₂(Si)", "length_ang": 2.347, "bond_order": 0.99, "charge": 0.24, "angle_from_the_leaving_atom": 109}, {"atoms": "Si8–H22", "group": "H", "length_ang": 1.492, "bond_order": 0.96, "charge": -0.08, "angle_from_the_leaving_atom": 110}], "highest_filled_eV": -9.508, "lowest_empty_eV": 0.382}, "etchant_with_its_waters": {"molecules": "H₂O₂ + HF + 3 H₂O", "highest_filled_eV": -10.851}}, "mechanism": "oxidation in one step", "lowest_path_found": [{"point": "the reactants' complex", "molecules": "Si₁₀H₁₆ + H₂O₂ + HF + 3 H₂O", "free_energy_at_25_C_kJ_per_mol": {"ωB97M-V": 25.9, "PBE0-D3(BJ)": 28.0, "r²SCAN-D4": 28.1, "LC-ωPBE-D3(BJ)": 24.3, "ωB97M-V in C-PCM": 30.0}, "energy_without_thermal_terms_by_ωB97M-V_kJ_per_mol": -24.9, "centre": "Si8", "centre's_charge": 0.03, "centre's_neighbours": [{"atoms": "Si8–Si10", "group": "SiH₂(Si), which leaves", "length_ang": 2.346, "bond_order": 0.99, "charge": 0.25}, {"atoms": "Si8–Si7", "group": "SiH₂(Si)", "length_ang": 2.345, "bond_order": 0.99, "charge": 0.24, "angle_from_the_leaving_atom": 114}, {"atoms": "Si8–Si9", "group": "SiH₂(Si)", "length_ang": 2.35, "bond_order": 0.99, "charge": 0.24, "angle_from_the_leaving_atom": 107}, {"atoms": "Si8–H28", "group": "H", "length_ang": 1.492, "bond_order": 0.96, "charge": -0.08, "angle_from_the_leaving_atom": 110}]}, {"point": "saddle 1", "what": "Between the two ends of its descents, Si8–O11 forms, Si10–O11 forms, Si8–Si10 breaks, O11–O12 breaks, H35 moves from O15 to F13, H36 moves from F13 to O14, H37 moves from O14 to O12 and H38 moves from O11 to O15.", "unstable_mode_per_cm": "526i", "that_mode_mostly_changes": ["O11–O12", "Si8–O11"], "free_energy_at_25_C_kJ_per_mol": {"ωB97M-V": 133.1, "PBE0-D3(BJ)": 117.0, "r²SCAN-D4": 84.3, "ωB97M-V in C-PCM": 146.5}, "energy_without_thermal_terms_by_ωB97M-V_kJ_per_mol": 86.3, "centre": "Si8", "centre's_charge": 0.0, "centre's_neighbours": [{"atoms": "Si8–Si10", "group": "SiH₂(O)(Si), which leaves", "length_ang": 2.471, "bond_order": 0.7, "charge": 0.61}, {"atoms": "Si8–Si7", "group": "SiH₂(Si)", "length_ang": 2.35, "bond_order": 0.99, "charge": 0.23, "angle_from_the_leaving_atom": 110}, {"atoms": "Si8–Si9", "group": "SiH₂(Si)", "length_ang": 2.356, "bond_order": 0.98, "charge": 0.23, "angle_from_the_leaving_atom": 109}, {"atoms": "Si8–O11", "group": "O(O)(Si)", "length_ang": 2.538, "bond_order": 0.17, "charge": -0.56, "hydrogen_bonds_accepted": 1, "angle_from_the_leaving_atom": 42}, {"atoms": "Si8–H28", "group": "H", "length_ang": 1.494, "bond_order": 0.94, "charge": -0.11, "angle_from_the_leaving_atom": 120}], "other_changing_bonds": [{"atoms": "O11–O12", "length_ang": 1.649, "bond_order": 0.78}, {"atoms": "O12–H37", "length_ang": 1.443, "bond_order": 0.23}, {"atoms": "F13–H35", "length_ang": 1.047, "bond_order": 0.51}, {"atoms": "O14–H37", "length_ang": 1.06, "bond_order": 0.6}, {"atoms": "O15–H35", "length_ang": 1.341, "bond_order": 0.31}]}, {"point": "the products' complex", "molecules": "Si₁₀H₁₆O + HF + 4 H₂O", "free_energy_at_25_C_kJ_per_mol": {"ωB97M-V": -445.1, "PBE0-D3(BJ)": -425.3, "r²SCAN-D4": -434.1, "LC-ωPBE-D3(BJ)": -438.5, "ωB97M-V in C-PCM": -444.9}, "energy_without_thermal_terms_by_ωB97M-V_kJ_per_mol": -494.9, "centre": "Si8", "centre's_charge": 0.67, "centre's_neighbours": [{"atoms": "Si8–Si10", "group": "SiH₂(O)(Si), which leaves", "length_ang": 3.157, "bond_order": 0, "charge": 0.86}, {"atoms": "Si8–Si7", "group": "SiH₂(Si)", "length_ang": 2.355, "bond_order": 0.96, "charge": 0.19}, {"atoms": "Si8–Si9", "group": "SiH₂(Si)", "length_ang": 2.346, "bond_order": 0.96, "charge": 0.2}, {"atoms": "Si8–O12", "group": "O(Si)", "length_ang": 1.675, "bond_order": 0.7, "charge": -0.99, "hydrogen_bonds_accepted": 1}, {"atoms": "Si8–H28", "group": "H", "length_ang": 1.488, "bond_order": 0.92, "charge": -0.12}]}], "barrier": {"at_25_C_kJ_per_mol": {"ωB97M-V": 133.1, "PBE0-D3(BJ)": 117.0, "r²SCAN-D4": 84.3, "ωB97M-V in C-PCM": 146.5}, "range_over_the_methods_kJ_per_mol": 72.4, "that_range_as_percent_of_ωB97M-V's_barrier": 54, "by_ωB97M-V_it_runs": "from the separate reactants to saddle 1", "its_parts_by_ωB97M-V_kJ_per_mol": {"energy_in_a_vacuum": 97.1, "the_continuum": -10.8, "zero_point_energy": -5.1, "thermal_enthalpy": 1.8, "minus_T_times_entropy": 50.2}, "the_same_rise_by_the_structures'_B3LYP-D4_kJ_per_mol": 129.9}, "rates": [{"celsius": 25, "barrier_by_ωB97M-V_kJ_per_mol": 133.1, "log10_of_the_rate_per_second_with_1_mol_per_L_of_etchant_with_its_parts_together": {"ωB97M-V": -10.5, "PBE0-D3(BJ)": -7.7, "r²SCAN-D4": -2.0, "LC-ωPBE-D3(BJ)": -14.7, "ωB97M-V in C-PCM": -12.9}}, {"celsius": 80, "barrier_by_ωB97M-V_kJ_per_mol": 143.1, "log10_of_the_rate_per_second_with_1_mol_per_L_of_etchant_with_its_parts_together": {"ωB97M-V": -8.3, "PBE0-D3(BJ)": -5.9, "r²SCAN-D4": -1.1, "LC-ωPBE-D3(BJ)": -11.8, "ωB97M-V in C-PCM": -10.3}}], "net_reaction": {"about": "That bond's reaction with the neutral reagent, between separate molecules in the continuum with no explicit water, each at 1 mol/L but for water, which is pure. The path's own products may differ from these, as by taking up water. Against eight measured equilibria, ωB97M-V's net reactions are 28 kJ/mol (109%) too favourable for the four in which HF replaces a borate's OH, and 6 (47%) off on average for the rest.", "smiles": "OO + [SiH2]1[SiH]2[SiH2][SiH]3[SiH2][SiH]1[SiH2][SiH]([SiH2]2)[SiH2]3 >> O + O1[SiH2][SiH]2[SiH2][SiH]3[SiH2][SiH]1[SiH2][SiH]([SiH2]2)[SiH2]3", "free_energy_at_25_C_kJ_per_mol": {"ωB97M-V": -463.4, "PBE0-D3(BJ)": -438.4, "r²SCAN-D4": -453.0, "LC-ωPBE-D3(BJ)": -452.1, "CCSD(T)": -468.3, "ωB97M-V in C-PCM": -465.5}, "energy_without_thermal_terms_by_ωB97M-V_kJ_per_mol": -477.6}, "other_saddles_or_held_points": {"about": "These are the structures' own B3LYP-D4 energies, with no thermal terms, above the reactants' complex. None is on the paths above.", "list": [{"between": ["the reactants' complex", "an adduct"], "is_a_saddle": true, "energy_kJ_per_mol": 90.7, "changing_bonds_ang": ["Si–O 2.13", "O–H 1.52", "O–H 1.03", "O–H 1.25", "O–H 1.17"]}, {"between": ["the products' complex", "an adduct"], "is_a_saddle": true, "energy_kJ_per_mol": 101.3, "changing_bonds_ang": ["Si–Si 2.44", "Si–O 1.82", "Si–O 2.58", "O–O 1.62", "O–H 1.30", "F–H 1.07"]}, {"between": ["the products' complex", "an intermediate with the bond whole"], "is_a_saddle": true, "energy_kJ_per_mol": 109.0, "changing_bonds_ang": ["Si–Si 2.47", "Si–O 2.67", "Si–O 1.81", "O–O 1.51", "O–H 1.68"]}]}, "starts_in_the_search": 7484, "series": ["A bond at a corner of a ten-atom cage cut from silicon and capped with H, as on a (111) face, in which what changes is the centre's groups", "Si–Si bonds of a centre with H in cages cut from silicon, in which what changes is the site", "MH–M′ in a ten-atom cage, as on a (111) face, in which what changes is the elements", "SiH–Si at a corner of a ten-atom cage cut from silicon and capped with H, as on a (111) face with each etchant"], "structures_ang": {"the separate cluster": ["Si 2.608 -0.470 -0.555", "Si 1.339 -1.629 1.045", "Si -0.480 -2.666 -0.016", "Si -1.821 -1.046 -1.058", "Si -0.543 0.114 -2.649", "Si 1.279 1.159 -1.601", "Si 0.479 2.664 0.014", "Si -0.793 1.516 1.619", "Si 0.545 -0.113 2.651", "Si -2.605 0.468 0.556", "H 3.126 -1.426 -1.574", "H 3.776 0.179 0.103", "H 2.189 -2.660 1.708", "H -1.287 -3.418 0.986", "H 0.016 -3.638 -1.030", "H -2.979 -1.706 -1.727", "H -0.052 -0.833 -3.688", "H -1.392 1.138 -3.322", "H 2.089 1.896 -2.615", "H -0.364 3.701 -0.643", "H 1.624 3.352 0.674", "H -1.299 2.478 2.642", "H -0.253 -0.840 3.678", "H 1.694 0.539 3.339", "H -3.433 -0.253 1.562", "H -3.466 1.494 -0.097"], "the reactants' complex": ["Si 0.154 3.447 -1.751", "Si 2.430 3.054 -1.323", "Si 3.177 1.275 -2.661", "Si 1.940 -0.661 -2.168", "Si -0.303 -0.181 -2.666", "Si -1.089 1.517 -1.252", "Si -0.775 1.055 1.026", "Si 1.478 0.555 1.443", "Si 2.711 2.491 0.940", "Si 2.322 -1.167 0.091", "O -0.951 -2.196 0.058", "O -0.811 -3.484 -0.565", "F -4.434 -1.408 2.303", "O -0.498 -2.533 2.742", "O -3.533 -1.708 -0.255", "O -2.642 -1.484 3.897", "H -0.030 3.820 -3.182", "H -0.322 4.588 -0.920", "H 3.217 4.283 -1.636", "H 3.018 1.629 -4.100", "H 4.625 1.033 -2.409", "H 2.420 -1.782 -3.029", "H -1.154 -1.399 -2.620", "H -0.353 0.333 -4.065", "H -2.535 1.772 -1.522", "H -1.120 2.288 1.792", "H -1.680 -0.022 1.492", "H 1.666 0.216 2.884", "H 4.157 2.265 1.221", "H 2.255 3.622 1.796", "H 1.797 -2.502 0.468", "H 3.801 -1.202 0.289", "H -3.657 -1.426 2.985", "H -0.525 -3.256 -1.469", "H -3.900 -1.555 0.643", "H -0.632 -2.452 1.766", "H -0.406 -3.483 2.911", "H -3.679 -0.878 -0.734", "H -1.928 -1.994 -0.066", "H -2.390 -0.586 4.166", "H -1.822 -1.883 3.476"], "saddle 1": ["Si -3.173 -3.171 -0.211", "Si -3.652 -1.361 -1.627", "Si -2.113 -1.317 -3.388", "Si -0.003 -0.906 -2.447", "Si 0.525 -2.847 -1.238", "Si -0.962 -3.024 0.563", "Si -0.744 -1.050 1.806", "Si -1.211 0.867 0.530", "Si -3.330 0.655 -0.478", "Si 0.500 1.168 -1.227", "O 0.794 2.353 0.070", "O 2.073 3.350 -0.228", "F 3.419 2.839 3.327", "O 3.953 2.117 0.868", "O 1.165 2.286 2.773", "O 3.357 -0.385 0.960", "H -3.371 -4.449 -0.952", "H -4.114 -3.180 0.945", "H -5.063 -1.454 -2.107", "H -2.163 -2.592 -4.162", "H -2.499 -0.225 -4.329", "H 0.968 -0.878 -3.594", "H 0.478 -4.088 -2.066", "H 1.909 -2.750 -0.685", "H -0.656 -4.206 1.424", "H 0.649 -0.963 2.337", "H -1.650 -1.087 2.991", "H -1.445 1.943 1.541", "H -4.347 0.794 0.605", "H -3.548 1.790 -1.421", "H 0.084 2.093 -2.323", "H 1.953 0.813 -1.365", "H 3.051 -0.714 0.098", "H 1.801 4.104 0.326", "H 2.415 2.627 3.116", "H 3.931 2.410 1.820", "H 3.168 2.647 0.394", "H 1.033 2.287 1.787", "H 0.509 2.905 3.131", "H 2.603 -0.523 1.558", "H 3.705 1.121 0.875"], "the products' complex": ["Si 0.898 0.004 3.781", "Si -0.829 0.137 2.196", "Si -0.896 2.286 1.246", "Si 1.182 3.034 0.443", "Si 2.858 2.756 2.061", "Si 2.949 0.520 2.760", "Si 3.354 -0.923 0.951", "Si 1.543 -1.105 -0.543", "Si -0.458 -1.543 0.602", "Si 1.765 1.888 -1.522", "O -2.993 -3.665 -2.045", "O 1.292 0.293 -1.429", "F -0.931 -2.654 -3.511", "O -2.995 0.664 -2.230", "O -4.431 -1.452 -1.287", "O -0.753 -0.284 -3.295", "H 0.938 -1.371 4.353", "H 0.654 0.961 4.896", "H -2.140 -0.106 2.866", "H -1.894 2.318 0.139", "H -1.361 3.239 2.293", "H 1.072 4.480 0.091", "H 2.568 3.620 3.239", "H 4.167 3.177 1.489", "H 4.058 0.361 3.745", "H 4.586 -0.505 0.225", "H 3.569 -2.300 1.478", "H 1.843 -2.180 -1.527", "H -1.585 -1.614 -0.361", "H -0.343 -2.855 1.299", "H 3.231 1.937 -1.759", "H 1.064 2.457 -2.698", "H -2.608 -4.103 -1.271", "H -2.794 1.244 -1.479", "H -2.221 -3.329 -2.553", "H -3.519 -0.088 -1.845", "H -1.588 0.080 -2.876", "H -3.915 -2.265 -1.517", "H -4.466 -1.443 -0.318", "H -0.024 -0.054 -2.681", "H -0.847 -1.616 -3.404"]}, "run_times": ["search by a learned potential (OrbMol-v2) plus a model of solvation (41 atoms): 878 s on 32 vCPUs (Intel Xeon).", "convergence of saddles, with the descents to their ends, by B3LYP-D4 in C-PCM water, in PySCF, 5 runs (41 atoms): 1,463 to 4,787 s each on 32 vCPUs (AMD EPYC, Intel Xeon).", "relaxation of the lowest candidates by B3LYP-D4 in C-PCM water, in PySCF, 2 runs (41 atoms): 1,430 to 1,549 s each on 32 vCPUs (AMD EPYC).", "vibrations by B3LYP-D4 in C-PCM water, in PySCF, 11 runs (26 to 41 atoms): 543 to 1,548 s each on 32 vCPUs (AMD EPYC, Intel Xeon).", "def2-TZVPD single points in PySCF, in four functionals in SMD water, and in ωB97M-V also in C-PCM and a vacuum, 6 runs (41 atoms): 844 to 1,192 s each on 16 vCPUs (AMD EPYC, Intel Xeon).", "search by a learned potential (OrbMol-v2) plus a model of solvation, 3 runs (15 to 27 atoms): 37 to 381 s each on 16 vCPUs (AMD EPYC, Intel Xeon).", "relaxation of the lowest candidates by B3LYP-D4 in C-PCM water, in PySCF, 2 runs (26 to 27 atoms): 52 to 148 s each on 16 vCPUs (AMD EPYC, Intel Xeon).", "relaxation of the lowest candidates by B3LYP-D4 in C-PCM water, in PySCF, 3 runs (3 to 15 atoms): 17 to 128 s each on 4 vCPUs (AMD EPYC).", "vibrations by B3LYP-D4 in C-PCM water, in PySCF, 3 runs (3 to 15 atoms): 7 to 336 s each on 4 vCPUs (AMD EPYC).", "search by a learned potential (OrbMol-v2) plus a model of solvation, 2 runs (3 to 4 atoms): 10 to 60 s each on 4 vCPUs (AMD EPYC).", "def2-TZVPD single points in PySCF, in four functionals in SMD water, and in ωB97M-V also in C-PCM and a vacuum, 4 runs (3 to 26 atoms): 18 to 874 s each on 4 vCPUs (AMD EPYC).", "def2-TZVPD single points in PySCF, in four functionals in SMD water, and in ωB97M-V also in C-PCM and a vacuum (27 atoms): 681 s on 8 vCPUs (Intel Xeon)."]}